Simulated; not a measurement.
{"formula": "Tl2ScPaTe4", "space_group": "P2/m", "property": "orbital make-up of the electronic states", "method": {"name": "r²SCAN+rVV10, with Löwdin's projections of the states", "program": "our DFT code", "known_error": "In our tests on 61 crystals, our DFT code and VASP agreed within 0.05 eV on a centre and 1 point on a share nine times in ten, but another choice of orbitals often changes a share by 10 to 60% of itself, and typically moves a centre by 0.1 eV, or by 0.3 for an early metal's d and 0.7 for a metal's p."}, "notes": ["Our DFT code projects the states on free atoms' orbitals, made orthogonal by Löwdin's method, and our own script averages over energy, so counts and shares are approximate.", "A shell's centre is the mean energy of the middle 80% of its filled states, over all its element's atoms, and its marks are the means around their 10% and 90% points. Its count includes its share of the bonds, so a formally empty shell has one too.", "In reality the 5f states of Pa are much changed by spin–orbit coupling and by correlation, which are left out, so their figures are only a rough guide.", "Densities of states are of both spins, and are converged to about 5%, except beside narrow peaks and in dips. Those at the Fermi level are averaged over about 0.1 eV, so beside a steep edge they take in its tail.", "The rest of the states lies in shells that aren't named, such as most elements' outer s, or in no orbital, as between the atoms. Most metals' empty p shells aren't projected on, so their neighbours' counts and shares take in part of that weight.", "The d shells of Sc and Pa are wide enough to take in part of the neighbours' states, so their weight in the filled states and at the Fermi level can be too high.", "These states are calculated without spin–orbit coupling, which would split Te 5p and Tl 6p.", "The remaining notes are on the crystal's structure and ground state.", "Few compounds of Pa have been made, so a missing competing phase is likelier than usual.", "A partly filled 5f shell has several states in r²SCAN, and a calculation can end in one that is up to 0.1 eV per atom above the lowest, with another gap and another ranking of the magnetic orders. In our tests, r²SCAN's volumes for metals with moments on uranium, plutonium or americium ran from 6% too small to 15% too large.", "The ground state's moments on protactinium are the spins alone, without the orbital moments that spin–orbit coupling brings. The real moments on protactinium, and their order, may be quite different, and in many such metals they vanish.", "DFT can miss strong correlation in the 5f bands of protactinium, so the real states at the Fermi level may be quite different.", "r²SCAN+rVV10 can give a metal moments that are too large, or that the real one lacks, and can choose the wrong order."], "caution": "The crystal's structure or ground state is in some doubt; see the notes after the results.", "structure": {"cell": {"a": 7.498, "b": 4.241, "c": 8.586, "beta": 106.02}, "sites": [["Tl", "1a", 0, 0, 0], ["Tl", "1e", 0.5, 0.5, 0], ["Sc", "1f", 0, 0.5, 0.5], ["Pa", "1g", 0.5, 0, 0.5], ["Te", "2m", 0.2233, 0, 0.7085], ["Te", "2n", 0.2475, 0.5, 0.2807]], "relaxed_in": "r²SCAN+rVV10", "starting_structure": "a calculated one from the Alexandria database"}, "values": {"filled_shells": {"Tl 6s": {"electrons_per_atom": 1.9, "centre_eV": -6.02, "lower_mark_eV": -7.3, "upper_mark_eV": -2.4}, "Tl 6p": {"electrons_per_atom": 1.1, "centre_eV": null, "lower_mark_eV": null, "upper_mark_eV": -2.5}, "Sc 3d": {"electrons_per_atom": 1.7, "centre_eV": -2.83, "lower_mark_eV": null, "upper_mark_eV": -0.4}, "Pa 6d": {"electrons_per_atom": 2.6, "centre_eV": null, "lower_mark_eV": null, "upper_mark_eV": -1.0}, "Pa 5f": {"electrons_per_atom": 1.9, "centre_eV": -0.87, "lower_mark_eV": -3.1, "upper_mark_eV": -0.1}, "Te 5s": {"electrons_per_atom": 1.7, "centre_eV": -11.78, "lower_mark_eV": -12.6, "upper_mark_eV": -10.1}, "Te 5p": {"electrons_per_atom": 4.4, "centre_eV": -3.31, "lower_mark_eV": -5.2, "upper_mark_eV": -2.1}}, "states_at_the_fermi_level_per_eV_per_atom": 0.33, "mean_states_per_eV_per_atom_in_ranges_from_the_fermi_level": {"−1.5 to 0 eV": 0.19, "−0.3 to 0 eV": 0.49, "0 to 0.3 eV": 0.32, "0 to 1.5 eV": 1.36}, "shares_at_the_fermi_level_percent": {"Pa 5f": 42, "Sc 3d": 29, "Pa 6d": 14, "Te 5p": 6, "Tl 6p": 4, "Te 5s": 1, "the rest": 4}, "states_at_the_fermi_level_per_eV_per_atom_of_its_element": {"Tl 6s": 0.004, "Tl 6p": 0.053, "Sc 3d": 0.78, "Pa 6d": 0.37, "Pa 5f": 1.13, "Te 5s": 0.004, "Te 5p": 0.041}}, "ground_state": {"method": "r²SCAN+rVV10", "program": "our DFT code", "energy_above_hull_meV_per_atom": 37, "magnetic_order": "ferromagnetic", "kind_of_order_is_decided_in_this_method": false}, "notes_on_the_results": {"notes": ["Part of Tl 6p lies far down, among the s bands, which pull its lower mark down to −11.9 eV, and can pull its centre too, which comes out at −5.28 eV, so neither is given as a value.", "Part of Pa 6d lies far down, among the s bands, which pull its lower mark down to −11.0 eV, and can pull its centre too, which comes out at −4.01 eV, so neither is given as a value.", "Part of Sc 3d lies far down, among the s bands, which pull its lower mark down to −7.0 eV, so that isn't given as a value.", "Energies are from the Fermi level, and states are counted down to −12 eV, or −17 for Tl 6s, Tl 6p, Sc 3d, Pa 6d, Te 5s and Te 5p. A shell may have gaps between its marks, so its centre is a mean and needn't be a level. Weight in a distant band can pull a mark far out, and the centre too.", "Within 1.5 eV of the Fermi level the density of states, per eV and atom and averaged over about 0.1 eV, is highest (2.30) at the upper end of that range. Unaveraged, it is under 0.002, as in a gap or a very light band, from about −0.88 to −0.53 eV.", "The remaining notes are on the crystal's structure and ground state.", "The magnetic order is undecided, since the lowest states are too close to rank with confidence.", "Spin–orbit coupling takes the ground state's density of states at the Fermi level from 0.33 to 0.45 per eV per atom."]}, "run_times": {"this_property": ["Our DFT code, r²SCAN+rVV10 single point with density of states (8 atoms, 225 k-points, 1,152-point k-mesh for the density of states, spin-polarised): 60 s on 16 vCPUs (AMD EPYC)."]}}